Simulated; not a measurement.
{"formula": "Bi2O2(BO3)", "space_group": "Cmc2_1", "property": "plasma frequency and Fermi velocity", "method": {"name": "r²SCAN", "program": "The DFT code and BoltzTraP2 26.3.1", "known_error": "In our tests on 28 metals, its plasma frequencies missed the measured ones by 13% in the median and were mostly too high, most of all in the magnets Fe and FeSn, at 1.7 and 2.6 times the measured."}, "notes": ["BoltzTraP2 interpolated the bands from 192 irreducible k-points. The sums over the Fermi surface are at 300 K, without spin–orbit coupling. The plasma frequency is Drude's, unscreened. All electrons are taken to have one mean free path λ, which isn't calculated. Correlations that make electrons heavier are left out."], "caution": "The crystal's structure or ground state is in some doubt; see the notes after the results.", "values": {"plasma_frequency_eV": 2.18, "rms_fermi_velocity_1e5_m_per_s": 2.91, "resistivity_times_mean_free_path_1e-16_ohm_m2": 30.9, "lowest_plasma_frequency_eV": 1.23, "highest_plasma_frequency_eV": 2.98, "resistivity_times_mean_free_path_along_best_axis_1e-16_ohm_m2": 15.6, "resistivity_times_mean_free_path_along_worst_axis_1e-16_ohm_m2": 94.3}, "structure": {"cell": {"a": 13.734, "b": 5.427, "c": 5.495}, "sites": [["Bi", "8b", 0.1579, 0.2297, 0], ["B", "4a", 0, 0.3055, 0.4333], ["O", "4a", 0, 0.4403, 0.9551], ["O", "8b", 0.0878, 0.1859, 0.4175], ["O", "8b", 0.2417, 0.4982, 0.2294]], "relaxed_in": "r²SCAN", "starting_structure": "a calculated one from the Materials Project"}, "ground_state": {"method": "r²SCAN", "program": "dft", "energy_above_hull_meV_per_atom": 77, "magnetic_order": "none"}, "notes_on_the_results": {"notes": ["The plasma frequency is 2.98 eV along b, 1.95 along a and 1.23 along c, with a root mean square of 2.18. On their own k-mesh, these sums have 0.27 states per eV and atom at the Fermi level.", "The resistivity times λ is 15.6 × 10⁻¹⁶ Ω m² along b, 44.3 along a and 94.3 along c, with a harmonic mean of 30.9.", "The remaining notes are on the crystal's structure and ground state.", "By the formula's charges, its Bi has a partly filled s shell, so in the real crystal those ions may split into two valences and open a gap. In our tests BaBiO₃, SrBiO₃ and BiO₂ were metals with one Bi site, but had gaps in lower forms with two."]}, "run_times": {"this_property": ["r²SCAN single point with band energies, 3 runs (16 atoms, 200 k-points): from 66 s (bands at 320 k-points) to 95 s (bands at 192 k-points) on 4 vCPUs (Intel Xeon), summing to 3.8 min.", "BoltzTraP2, band interpolation and Boltzmann transport, 2 runs (16 atoms, 4 bands): 2 s (80 irreducible k-points) and 3 s (192 irreducible k-points) on 4 vCPUs (Intel Xeon).", "Together these used 16 vCPU-minutes."]}}